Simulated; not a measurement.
{"material": "amorphous SiO₂/largely crystalline HfO₂ with an oxide layer of 75% Tc and 25% Ba", "family": "dipole layers between amorphous silica and largely crystalline hafnia", "design": {"dopant": "Tc", "codopant": "Ba", "share": 25}, "added_cations_1e14_per_cm2": {"Ba": 1.81, "Tc": 5.44}, "method": "Learned potentials made this structure. NEP89 quenched the two films, and PET-MAD relaxed them, and then, with every mass set to 25 u, melted the middle of the stack at 5000 K, held it at 3200 K for 4.5 ps, cooled it to 1400 K in 9 ps and then to 100 K, and relaxed it. r²SCAN at 500 eV (PAW, Γ point, dipole correction) then relaxed it for up to 12 steps, towards 0.12 eV/Å. Atoms tagged 0 stayed where the potentials put them, and those tagged 2 moved as one body. The undoped stacks' and crystalline oxides' values were calculated beforehand in the DFT code, with the same PAW files. A threshold shift is the vacuum step of a blank, which is the same stack with a layer of HfO₂, less this stack's. In trials with Tc alone, no chain of bonds joined the silica to the hafnia in 8 of 11 cells. The shift of such a cell is that of two separate faces with the oxide between them, and not of a bonded gate stack.", "check_against_measurements": "This method missed its check: for six elements, differences between mean shifts were 0.32 V off, where 0.25 was allowed and predicting no change gives 0.44. That supports a large change's direction, and not its size. The other quantities are unchecked. No measured shift was compared for Ba. No measured shift was compared for Tc.", "limits": "There is no silicon channel, gate metal or fixed charge, and the layer was put at the interface by hand. The potentials have no explicit long-range electrostatics. PET-MAD's energies favour large dipoles more than r²SCAN's do, so it probably exaggerates differences between layers. The slab's free faces can set its gap. The melt's height is fixed by an assumed volume for each oxide, which the added thickness mostly repeats.", "note": "This is one small glass. Its step scatters from glass to glass by 0.6 to 1.2 V, depending on the layer, so only the mean of many is a prediction. A state's shares are as the DFT code divides it among the atoms, and another division would give other shares.", "zero_of_the_shifts": "The blank only adds HfO₂ to HfO₂, which should shift nothing, yet its vacuum step lies 0.26 ± 0.05 V from that of the stack with no layer, for an unknown cause. So the zero of these shifts is unsure by about that much, and those from the blank were mostly more negative than the measured ones.", "r2SCAN": {"vacuum_step_hafnia_less_silica_eV": -2.354, "slab_gap_eV": 2.051, "highest_filled_state_shares": {"O": 0.96, "Si": 0.0, "Hf": 0.04, "Tc": 0.0, "Ba": 0.0}, "lowest_empty_state_shares": {"O": 0.49, "Si": 0.0, "Hf": 0.02, "Tc": 0.48, "Ba": 0.01}, "threshold_shift_V": 0.829, "largest_force_left_eV_per_angstrom": 0.113, "dopants": {"Ba": {"effective_coordination_number": 7.31, "oxygen_bond_angstrom": 2.771, "share_of_its_oxygens_on_Si": 0.0, "share_of_its_oxygens_on_Hf": 0.53}, "Tc": {"effective_coordination_number": 3.92, "oxygen_bond_angstrom": 1.715, "share_of_its_oxygens_on_Si": 0.0, "share_of_its_oxygens_on_Hf": 0.33}}, "Si_O_Si_bridges": 48, "oxygens_on_one_Si": 0, "O_O_bonds": 0}, "structure_from_the_learned_potentials": {"cell_angstrom": [10.5, 10.5, 32.0], "elements": "O Si Si O O O Si O O O O Si O Si Si O Si Si O O O Si Si O O O O O O O O O Si O O O Si Si O O O Si O O O O Si O Si O Si O O O O Si O O Si Si O O Si Si O O Si O Si O O O Hf O O Hf O O Hf O O O Hf Hf Hf O O Hf O O Hf O O Hf O O O Hf O O O O O O Hf Hf O O O O O O O O O O O Hf Hf O O O O O O Hf Hf O O Hf O O Hf Hf Hf O O O O Hf O Hf Hf Hf O O Tc O O O O Tc Tc O Ba O O O Tc O O O Tc Ba O O O O O O O O O Tc O", "tags": "1101111001111010111110111011011110010100000000110000011001111100100100001221221122211221221112221111111221112112122212211121221222112222211112211111111111111111111111111111111", "positions_angstrom": [[1.601, 2.615, 9.787], [1.825, 8.153, 9.505], [0.545, 3.571, 8.966], [0.571, 2.485, 12.246], [10.298, 4.413, 10.147], [8.291, 2.695, 11.986], [4.849, 2.534, 11.683], [4.433, 6.752, 5.379], [5.133, 9.379, 5.875], [8.408, 9.69, 10.63], [4.857, 5.493, 9.618], [9.566, 5.621, 10.941], [9.258, 0.498, 12.788], [8.955, 9.348, 7.015], [5.542, 10.206, 12.185], [5.259, 4.156, 5.435], [0.309, 7.939, 11.964], [8.467, 9.676, 12.256], [1.646, 8.624, 12.609], [5.068, 2.082, 10.111], [8.32, 5.218, 11.93], [8.358, 6.497, 8.269], [2.738, 9.564, 11.817], [5.857, 3.753, 12.106], [3.278, 2.931, 11.85], [4.256, 7.725, 7.816], [8.925, 6.569, 9.78], [0.169, 6.324, 11.909], [6.817, 6.023, 8.192], [5.317, 1.266, 12.592], [9.426, 8.438, 12.655], [6.927, 9.604, 12.812], [5.869, 0.803, 9.477], [9.848, 2.943, 7.991], [9.446, 10.3, 8.229], [4.166, 9.439, 12.596], [4.066, 5.213, 5.813], [1.913, 2.168, 11.344], [5.896, 3.523, 7.845], [5.955, 1.586, 5.919], [10.474, 4.151, 5.702], [6.244, 3.152, 6.299], [1.408, 8.662, 8.052], [2.59, 8.597, 5.812], [10.284, 9.016, 6.09], [8.441, 7.936, 7.589], [7.38, 3.949, 11.556], [9.819, 1.334, 10.354], [6.064, 0.06, 6.533], [7.864, 3.404, 6.112], [1.165, 8.214, 6.519], [2.559, 4.74, 5.365], [1.379, 4.453, 7.868], [7.43, 1.192, 9.286], [2.231, 0.593, 11.617], [1.242, 4.994, 6.316], [0.971, 6.608, 6.348], [2.479, 6.653, 9.382], [9.631, 1.808, 11.908], [8.791, 0.366, 9.578], [5.67, 10.123, 10.567], [7.177, 4.1, 9.953], [9.262, 3.897, 6.777], [3.867, 6.323, 8.606], [2.938, 9.023, 10.293], [5.434, 0.229, 8.033], [4.122, 8.143, 6.218], [0.468, 8.3, 10.376], [6.134, 4.733, 8.906], [9.126, 5.378, 7.419], [7.634, 10.082, 6.376], [3.843, 5.244, 7.412], [2.339, 5.182, 19.965], [5.519, 7.651, 24.818], [5.518, 10.374, 24.625], [2.041, 3.465, 22.759], [9.018, 7.65, 24.817], [7.27, 5.164, 26.58], [9.222, 2.045, 22.112], [8.91, 0.142, 21.632], [9.021, 10.374, 24.625], [0.268, 2.724, 26.63], [9.018, 3.872, 26.206], [2.023, 0.038, 22.36], [1.965, 7.318, 22.327], [3.768, 5.165, 26.58], [9.017, 2.4, 24.817], [5.288, 5.612, 21.995], [3.768, 7.973, 26.632], [7.268, 2.723, 26.635], [9.108, 9.09, 22.682], [2.137, 7.195, 20.379], [8.769, 7.771, 21.067], [9.02, 9.121, 26.208], [0.269, 7.973, 26.631], [0.269, 10.415, 26.582], [10.497, 3.729, 22.773], [5.416, 8.846, 22.675], [3.494, 1.456, 23.001], [7.82, 5.57, 19.233], [7.276, 1.792, 22.987], [2.286, 8.675, 17.308], [0.704, 10.169, 15.225], [0.268, 5.165, 26.58], [2.019, 3.871, 26.206], [9.187, 5.289, 22.354], [3.282, 8.981, 22.432], [7.203, 8.157, 18.78], [7.268, 10.414, 26.582], [9.781, 7.463, 18.409], [9.431, 1.757, 15.618], [9.02, 5.124, 24.622], [5.535, 7.555, 21.215], [2.019, 10.374, 24.625], [5.519, 5.125, 24.624], [5.519, 2.4, 24.819], [10.108, 5.544, 20.51], [5.519, 3.871, 26.207], [7.268, 6.536, 25.106], [8.37, 3.69, 21.213], [7.285, 8.698, 23.242], [0.095, 6.627, 23.038], [2.019, 2.399, 24.817], [4.28, 7.204, 16.075], [3.769, 2.724, 26.633], [3.768, 1.284, 25.108], [5.423, 1.921, 22.238], [7.269, 7.973, 26.634], [2.018, 5.125, 24.623], [2.019, 9.121, 26.207], [0.687, 9.019, 22.474], [3.902, 6.633, 23.048], [0.268, 6.535, 25.105], [5.52, 9.121, 26.208], [0.267, 1.285, 25.107], [2.018, 7.651, 24.815], [3.768, 10.415, 26.583], [2.142, 0.32, 20.406], [5.59, 0.152, 18.263], [1.493, 1.908, 19.342], [4.343, 5.261, 20.129], [7.268, 1.285, 25.108], [3.768, 6.536, 25.106], [9.535, 3.968, 19.463], [4.579, 3.748, 22.421], [8.959, 9.799, 16.738], [3.288, 2.446, 16.269], [1.009, 3.943, 18.856], [10.021, 4.739, 15.033], [10.171, 2.184, 20.258], [6.108, 2.769, 17.48], [8.61, 4.442, 15.887], [6.36, 1.603, 18.7], [5.378, 10.486, 21.601], [5.541, 5.397, 17.682], [8.015, 1.342, 18.827], [7.84, 5.932, 16.272], [2.335, 3.048, 20.858], [2.648, 7.158, 16.609], [7.499, 3.6, 14.942], [8.906, 3.741, 17.527], [3.988, 3.994, 16.006], [8.461, 7.217, 19.41], [3.931, 8.997, 19.559], [5.758, 2.292, 20.216], [1.76, 2.438, 15.571], [3.153, 2.114, 18.034], [7.236, 5.822, 22.728], [4.214, 1.248, 15.542], [0.535, 1.344, 22.979], [2.687, 5.964, 17.917], [0.565, 0.899, 17.825], [2.096, 5.263, 21.973], [10.168, 0.405, 16.331], [1.581, 6.79, 15.37]]}, "structure_after_r2SCAN": {"cell_angstrom": [10.5, 10.5, 32.0], "elements": "O Si Si O O O Si O O O O Si O Si Si O Si Si O O O Si Si O O O O O O O O O Si O O O Si Si O O O Si O O O O Si O Si O Si O O O O Si O O Si Si O O Si Si O O Si O Si O O O Hf O O Hf O O Hf O O O Hf Hf Hf O O Hf O O Hf O O Hf O O O Hf O O O O O O Hf Hf O O O O O O O O O O O Hf Hf O O O O O O Hf Hf O O Hf O O Hf Hf Hf O O O O Hf O Hf Hf Hf O O Tc O O O O Tc Tc O Ba O O O Tc O O O Tc Ba O O O O O O O O O Tc O", "tags": "1101111001111010111110111011011110010100000000110000011001111100100100001221221122211221221112221111111221112112122212211121221222112222211112211111111111111111111111111111111", "positions_angstrom": [[1.604, 2.617, 9.785], [1.834, 8.155, 9.499], [0.545, 3.571, 8.966], [0.584, 2.476, 12.244], [10.296, 4.403, 10.15], [8.296, 2.691, 11.973], [4.856, 2.535, 11.679], [4.433, 6.752, 5.379], [5.133, 9.379, 5.875], [8.413, 9.695, 10.632], [4.857, 5.492, 9.618], [9.574, 5.624, 10.927], [9.266, 0.499, 12.79], [8.955, 9.348, 7.015], [5.547, 10.207, 12.175], [5.259, 4.156, 5.435], [0.314, 7.952, 11.947], [8.472, 9.679, 12.253], [1.647, 8.64, 12.601], [5.068, 2.081, 10.109], [8.332, 5.218, 11.92], [8.358, 6.497, 8.269], [2.747, 9.568, 11.802], [5.864, 3.753, 12.102], [3.285, 2.931, 11.85], [4.256, 7.725, 7.816], [8.933, 6.578, 9.777], [0.188, 6.339, 11.872], [6.817, 6.023, 8.192], [5.321, 1.264, 12.584], [9.43, 8.438, 12.648], [6.932, 9.612, 12.813], [5.871, 0.804, 9.473], [9.848, 2.943, 7.991], [9.446, 10.3, 8.229], [4.171, 9.442, 12.588], [4.066, 5.213, 5.813], [1.923, 2.168, 11.337], [5.896, 3.523, 7.845], [5.955, 1.586, 5.919], [10.474, 4.151, 5.702], [6.244, 3.152, 6.299], [1.408, 8.662, 8.052], [2.59, 8.597, 5.812], [10.284, 9.016, 6.09], [8.441, 7.936, 7.589], [7.388, 3.949, 11.55], [9.826, 1.33, 10.354], [6.064, 0.06, 6.533], [7.864, 3.404, 6.112], [1.165, 8.214, 6.519], [2.559, 4.74, 5.365], [1.379, 4.453, 7.868], [7.433, 1.193, 9.288], [2.245, 0.592, 11.585], [1.242, 4.994, 6.316], [0.971, 6.608, 6.348], [2.475, 6.651, 9.378], [9.64, 1.811, 11.905], [8.794, 0.368, 9.576], [5.677, 10.122, 10.562], [7.179, 4.1, 9.951], [9.262, 3.897, 6.777], [3.867, 6.323, 8.606], [2.954, 9.012, 10.289], [5.434, 0.229, 8.033], [4.122, 8.143, 6.218], [0.477, 8.332, 10.369], [6.134, 4.733, 8.906], [9.126, 5.378, 7.419], [7.634, 10.082, 6.376], [3.843, 5.244, 7.412], [2.436, 6.138, 19.651], [5.471, 8.592, 24.517], [5.47, 11.315, 24.324], [2.076, 4.446, 22.445], [8.97, 8.592, 24.516], [7.222, 6.106, 26.278], [9.2, 2.972, 21.805], [8.86, 1.076, 21.336], [8.973, 11.315, 24.324], [0.22, 3.665, 26.328], [8.971, 4.813, 25.905], [1.972, 0.985, 22.046], [1.924, 8.269, 22.001], [3.72, 6.106, 26.279], [8.969, 3.341, 24.516], [5.244, 6.601, 21.721], [3.72, 8.914, 26.33], [7.22, 3.664, 26.334], [9.065, 9.992, 22.33], [2.193, 8.153, 20.066], [8.645, 8.784, 20.682], [8.972, 10.062, 25.907], [0.221, 8.914, 26.33], [0.222, 11.356, 26.281], [10.478, 4.669, 22.459], [5.401, 9.898, 22.407], [3.448, 2.392, 22.715], [7.776, 6.358, 18.75], [7.22, 2.762, 22.702], [2.006, 9.634, 17.389], [1.093, 11.025, 15.03], [0.22, 6.106, 26.279], [1.971, 4.812, 25.905], [9.137, 6.191, 22.073], [3.256, 9.946, 22.142], [7.092, 8.836, 18.433], [7.22, 11.355, 26.281], [9.733, 8.34, 18.088], [9.64, 2.49, 15.077], [8.972, 6.066, 24.321], [5.477, 8.552, 20.998], [1.972, 11.315, 24.324], [5.471, 6.066, 24.322], [5.471, 3.341, 24.518], [9.795, 6.594, 20.162], [5.471, 4.812, 25.905], [7.22, 7.477, 24.805], [8.328, 4.61, 20.94], [7.254, 9.656, 22.975], [0.023, 7.59, 22.719], [1.971, 3.34, 24.516], [3.872, 8.47, 15.702], [3.721, 3.665, 26.331], [3.72, 2.226, 24.807], [5.349, 2.946, 22.017], [7.221, 8.914, 26.332], [1.97, 6.066, 24.322], [1.971, 10.062, 25.906], [0.652, 9.962, 22.125], [3.806, 7.549, 22.757], [0.22, 7.476, 24.804], [5.472, 10.062, 25.907], [0.219, 2.226, 24.806], [1.97, 8.592, 24.514], [3.721, 11.356, 26.282], [2.154, 1.315, 20.098], [5.698, 1.395, 18.072], [1.495, 2.915, 19.06], [4.426, 6.22, 19.854], [7.22, 2.226, 24.807], [3.72, 7.477, 24.804], [9.445, 4.875, 19.121], [4.401, 4.753, 22.238], [9.241, 10.635, 16.416], [3.34, 3.61, 15.969], [0.941, 4.988, 18.673], [9.979, 5.516, 14.498], [10.194, 3.132, 19.986], [5.915, 4.088, 17.311], [8.636, 5.264, 15.458], [6.275, 2.929, 18.502], [5.354, 11.53, 21.314], [5.57, 6.758, 17.162], [7.963, 2.919, 18.679], [7.812, 6.754, 15.736], [2.404, 4.019, 20.549], [2.36, 8.236, 16.478], [7.538, 4.233, 14.709], [9.117, 4.686, 17.085], [3.948, 5.193, 15.69], [8.444, 8.008, 19.092], [3.982, 10.042, 19.3], [5.604, 3.48, 20.026], [1.851, 3.465, 15.216], [3.13, 3.303, 17.737], [7.193, 6.772, 22.454], [4.376, 2.454, 15.333], [0.492, 2.265, 22.689], [2.741, 6.952, 17.652], [0.616, 1.986, 17.467], [1.978, 6.226, 21.616], [10.402, 1.273, 15.966], [1.112, 7.832, 15.44]]}, "run_times": ["melt and quench of 2 cells with the learned potential PET-MAD, 64 runs (175 atoms): 2,248 to 10,662 s each on 4 vCPUs (AMD EPYC, Intel Xeon).", "r²SCAN relaxation, 127 runs (175 atoms): 218 to 2,602 s each on 16 vCPUs (AMD EPYC, Intel Xeon).", "HSE06 single point, 2 runs (175 atoms): 895 to 1,028 s each on 16 vCPUs (AMD EPYC)."]}